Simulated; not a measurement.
{"formula": "ZrSe3", "space_group": "P2_1/m", "property": "the band gap in LAK, TASK, mTASK or HLE17, semilocal stand-ins for a hybrid", "method": {"name": "a meta-GGA made for gaps, starting from the crystal as relaxed in r²SCAN+rVV10", "program": "VASP 6.6.1", "settings": {"functional": "LAK"}, "run_in": "LAK", "in_general": "Each meta-GGA is self-consistent on the ground state's structure and magnetic order, without spin–orbit coupling. In our tests against measured gaps, mean errors for s–p semiconductors and wide-gap insulators were: TASK +0.1 and −0.5 eV, mTASK +0.4 and +0.5, LAK −0.2 and −2.4, HLE17 −0.3 and −1.7, and r²SCAN −0.6 and −2.5. All were low for oxides with empty d shells, and TASK averaged −0.7 in oxides and fluorides. VASP gives the levels, and our own scripts find the band edges. Any check in GPAW calls Libxc through a wrapper of our own for LAK and HLE17, and makes some of its PAW files afresh."}, "values": {"band_gap_in_LAK_in_eV": 0.87, "excess_of_the_least_direct_gap_over_the_band_gap_in_LAK_in_eV": 0.29}, "structure": {"cell": {"a": 5.438, "b": 3.762, "c": 9.494, "beta": 97.56}, "sites": [["Zr", "2e", 0.2144, 0.25, 0.3435], ["Se", "2e", 0.0446, 0.25, 0.8267], ["Se", "2e", 0.6141, 0.25, 0.8326], ["Se", "2e", 0.737, 0.25, 0.4456]], "relaxed_in": "r²SCAN+rVV10", "starting_structure": "a measured one from the Crystallography Open Database"}, "notes_on_the_results": {"notes": ["Band gap in LAK, by VASP, on the structure that r²SCAN+rVV10 gave: 0.87 eV, indirect, from a point near k = (0.1, 0, −0.01) to the zone-boundary point k = (0.5, 0, 0). The least direct gap is 1.15 eV, at the zone-boundary point k = (0.5, 0, 0). Here k is in the reciprocal axes of the conventional cell.", "Band gap in r²SCAN+rVV10 itself, by our DFT code in the ground state: 0.61 eV, indirect, from a point near k = (0.1, 0, −0.01) to the zone-boundary point k = (0.5, 0, 0)."]}, "run_times": {"this_calculation": ["VASP, LAK ground state and band-edge search (8 atoms, 120 k-points): 3.4 min on 16 vCPUs (AMD EPYC)."]}}